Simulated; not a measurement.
{"formula": "Ag3Sn4Se8", "space_group": "C2/m", "property": "orbital make-up of the electronic states", "method": {"name": "r²SCAN+rVV10, with Löwdin's projections of the states", "program": "our DFT code", "known_error": "In our tests on 61 crystals, our DFT code and VASP agreed within 0.05 eV on a centre and 1 point on a share nine times in ten, but another choice of orbitals often changes a share by 10 to 60% of itself, and typically moves a centre by 0.1 eV, or by 0.3 for an early metal's d and 0.7 for a metal's p."}, "notes": ["Our DFT code projects the states on free atoms' orbitals, made orthogonal by Löwdin's method, and our own script averages over energy, so counts and shares are approximate.", "A shell's centre is the mean energy of the middle 80% of its filled states, over all its element's atoms, and its marks are the means around their 10% and 90% points. Its count includes its share of the bonds, so a formally empty shell has one too.", "Energies are from the Fermi level, and states are counted down to −12 eV, or −17 for Sn 5s, Sn 5p and Se 4p. A shell may have gaps between its marks, so its centre is a mean and needn't be a level. Weight in a distant band can pull a mark far out, and the centre too.", "Densities of states are of both spins, and are converged to about 5%, except beside narrow peaks and in dips. Those at the Fermi level are averaged over about 0.1 eV, so beside a steep edge they take in its tail.", "The rest of the states lies in shells that aren't named, such as most elements' outer s, or in no orbital, as between the atoms. Most metals' empty p shells aren't projected on, so their neighbours' counts and shares take in part of that weight.", "These states are calculated without spin–orbit coupling, which would split Se 4p and Sn 5p."], "structure": {"cell": {"a": 11.267, "b": 11.316, "c": 7.931, "beta": 134.72}, "sites": [["Ag", "2a", 0, 0, 0], ["Ag", "4e", 0.25, 0.25, 0], ["Sn", "2b", 0, 0.5, 0], ["Sn", "2d", 0, 0.5, 0.5], ["Sn", "4f", 0.25, 0.25, 0.5], ["Se", "4g", 0, 0.2483, 0], ["Se", "4h", 0, 0.2565, 0.5], ["Se", "4i", 0.2471, 0, 0.4938], ["Se", "4i", 0.2597, 0, 0.0227]], "relaxed_in": "r²SCAN+rVV10", "starting_structure": "a calculated one from the Alexandria database"}, "values": {"filled_shells": {"Ag 4d": {"electrons_per_atom": 9.8, "centre_eV": -3.99, "lower_mark_eV": -5.0, "upper_mark_eV": -2.5}, "Sn 5s": {"electrons_per_atom": 1.6, "centre_eV": -6.94, "lower_mark_eV": -11.5, "upper_mark_eV": -1.4}, "Sn 5p": {"electrons_per_atom": 1.9, "centre_eV": null, "lower_mark_eV": null, "upper_mark_eV": -1.8}, "Se 4p": {"electrons_per_atom": 4.6, "centre_eV": -3.27, "lower_mark_eV": -6.3, "upper_mark_eV": -1.0}}, "states_at_the_fermi_level_per_eV_per_atom": 0.33, "mean_states_per_eV_per_atom_in_ranges_from_the_fermi_level": {"−1.5 to 0 eV": 0.4, "−0.3 to 0 eV": 0.34, "0 to 0.3 eV": 0.33, "0 to 1.5 eV": 0.23}, "shares_at_the_fermi_level_percent": {"Se 4p": 59, "Sn 5s": 14, "Ag 4d": 12, "Sn 5p": 9, "the rest": 6}, "states_at_the_fermi_level_per_eV_per_atom_of_its_element": {"Ag 4d": 0.21, "Sn 5s": 0.18, "Sn 5p": 0.11, "Se 4p": 0.37}}, "ground_state": {"method": "r²SCAN+rVV10", "program": "our DFT code", "energy_above_hull_meV_per_atom": 39, "magnetic_order": "none"}, "notes_on_the_results": {"notes": ["Part of Sn 5p lies far down, among the s bands, which pull its lower mark down to −13.7 eV, and can pull its centre too, which comes out at −5.55 eV, so neither is given as a value.", "Within 1.5 eV of the Fermi level the density of states, per eV and atom and averaged over about 0.1 eV, is highest (0.59) at the lower end of that range. Within 1.5 eV of the Fermi level it is lowest (0.011) at +1.25 eV."]}, "run_times": {"this_property": ["Our DFT code, r²SCAN+rVV10 single point with density of states (15 atoms, 252 k-points, 1,200-point k-mesh for the density of states): 66 s on 16 vCPUs (AMD EPYC)."]}}